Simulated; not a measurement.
{"formula": "Ni2CuGa", "space_group": "P4/mmm", "property": "optical response and colour of a metal", "method": {"name": "r²SCAN", "program": "dft", "known_error": "In our tests on 21 metals, its reflectance near 633 nm missed the measured one by 4 percentage points in the median, but by 19 to 28 in copper, TiN and AuAl₂, and in an earlier test by 38 in VN."}, "notes": ["The spectrum is that of independent particles, without local fields or spin–orbit coupling. The free electrons' damping isn't calculated, but taken as 0.1 eV. The transitions between bands are smeared by 0.1 eV, and their lifetimes, which would smooth peaks and dips, are left out.", "A reflectance is a flat surface's at normal incidence, and the colour is that of its mirror reflection in daylight. They and ε are means over polarisations. The film is free-standing and has that mean ε, and the sunlight is AM1.5G. The sphere is far smaller than the wavelength, and a value for a range is a mean over photon energy.", "r²SCAN puts the filled d bands of Cu too high, so any transitions from them begin too low, in a true metal by some tenths of an eV.", "The lowest plasmon is taken as the first energy at which ε₁ rises through zero with an ε₂ under 2, or under 5 if that zero is sharp. The strongest peak of energy loss can lie far higher. Over 8 eV ε₁ often grazes zero, so the plasmon can be many eV wide, and another zero could have counted. Its energy hasn't been tested against measurement."], "values": {"unscreened_plasma_energy_of_free_electrons_eV": 4.18, "least_unscreened_plasma_energy_over_polarisations_eV": 3.57, "polarisation_of_plasmon_and_onset": "along c", "lowest_plasmon_eV": 16.98, "interband_onset_eV": null, "reflectance_percent": {"450 nm": 55, "550 nm": 58, "633 nm": 62, "650 nm": 63}, "permittivity_at_633_nm": {"ε1": -8.1, "ε2": 18}, "interband_ε2": {"0.5 eV": 55, "0.75 eV": 90, "1 eV": 55, "1.25 eV": 38, "1.5 eV": 27, "2 eV": 17, "3 eV": 10, "5 eV": 8.6}, "plasmonic_quality_−ε1/ε2_at_633_nm": 0.45, "colour_CIELAB": {"L*": 81, "a*": 2, "b*": 4, "C*": 4}, "sunlight_absorbed_by_an_opaque_piece_percent": 36, "daylight_through_a_10_nm_film_percent": 28, "width_of_hyperbolic_range_eV": 0.0, "absorption_of_a_small_sphere_in_water_um2_per_um3": {"400 to 700 nm": 19, "700 to 1350 nm": 4.0}, "mean_interband_ε2_from_800_to_2500_nm": 56}, "structure": {"cell": {"a": 3.672, "c": 3.355}, "sites": [["Ni", "2e", 0, 0.5, 0.5], ["Cu", "1a", 0, 0, 0], ["Ga", "1c", 0.5, 0.5, 0]], "relaxed_in": "r²SCAN", "starting_structure": "a calculated one from the Open Quantum Materials Database"}, "ground_state": {"method": "r²SCAN", "program": "dft", "energy_above_hull_meV_per_atom": 0, "magnetic_order": "none"}, "notes_on_the_results": {"notes": ["The free electrons' plasma energy is 4.18 eV (3.6 across c and 5.2 along c). The plasmon is given for light polarised along c, where the crystal conducts best. That polarisation's ε₁ first rises through zero at 0.51 eV, but with an ε₂ of 92 that is too damped to count as a plasmon. The lowest zero that is sharp, or has little loss, is the plasmon at 16.98 eV.", "Up to 8 eV, the mean ε₂ of the transitions between bands has a local peak of 91 at 0.7 eV. For light polarised along c, the ε₂ of the transitions between bands is already over 1 at 0.3 eV, the lowest energy that is looked at, so no onset is given. A clear window, in which it stays under 1 just above the plasmon, is looked for only where the plasmon lies under 5 eV.", "At 633 nm, by axis, ε is −4.7 + 18i across c and −15 + 18i along c. Depending on the polarisation, it reflects 58% across c and 71% along c, a contrast of 14 points by the unrounded values.", "The absorption of a small sphere of it in water has no strong, clear peak between 0.5 and 5 eV, but rises to 53 μm² per μm³ by 5 eV. The sphere's plasmon needs ε₁ near −3.5 and a small ε₂.", "From 4.98 eV to 5.28 eV, ε₁ is negative for one polarisation and positive for another, and that is the widest of several such stretches. But to count as hyperbolic it has to be larger in size than ε₂ in both, and no such range is 0.05 eV wide. Within that stretch it comes nearest at 5.12 eV, where ε is −0.52 + 7.8i across c and 0.55 + 8.3i along c."]}, "run_times": {"this_property": ["r²SCAN single point with independent-particle optics (4 atoms, 1,296 k-points, 26 empty bands): 5.4 min on 4 vCPUs (AMD EPYC)."]}}